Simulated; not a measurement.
{"formula": "Rb2PaPo3", "space_group": "C2/m", "property": "band gap", "method": {"name": "HSE06, without phonons or spin–orbit coupling", "program": "dft", "known_error": "We have no test on such magnets, and in our tests on four magnetic dioxides of actinides HSE06 missed the measured gap by 0.3 eV on average."}, "notes": ["Spin–orbit coupling, which is left out, splits a partly filled f shell, and may change this gap markedly.", "Coordinates of k are in the reciprocal axes of the conventional cell.", "The remaining notes are on the crystal's structure and ground state.", "Nearly all the compounds of Po from which the hull is built are copies of like elements' compounds, so a missing competing phase is likelier than usual.", "Few compounds of Pa have been made, so a missing competing phase is likelier than usual.", "A partly filled 5f shell has several states in r²SCAN, and a calculation can end in one that is up to 0.1 eV per atom above the lowest, with another gap and another ranking of the magnetic orders.", "r²SCAN+rVV10 can choose the wrong magnetic order, or give one to a crystal that really has none."], "caution": "The crystal's structure or ground state is in some doubt; see the notes after the results.", "values": {"band_gap_eV": 2.44, "gap_type": "indirect", "valence_top_at": "Γ", "conduction_bottom_at": "zone-boundary point k = (0, 1, 0)", "least_direct_gap_eV": 2.47, "least_direct_gap_at": "zone-boundary point k = (0, 1, 0)", "band_gap_with_spin_orbit_eV": null}, "structure": {"cell": {"a": 8.378, "b": 14.491, "c": 8.991, "beta": 108.21}, "sites": [["Rb", "2a", 0, 0, 0], ["Rb", "2d", 0, 0.5, 0.5], ["Rb", "4g", 0, 0.3481, 0], ["Pa", "4h", 0, 0.1685, 0.5], ["Po", "4i", 0.1995, 0, 0.7063], ["Po", "8j", 0.2417, 0.1858, 0.2865]], "relaxed_in": "r²SCAN+rVV10", "starting_structure": "a guess, made by putting other elements into another crystal's structure, with its cell estimated from like compounds, by learned potentials and a fit to DFT's volumes"}, "ground_state": {"method": "r²SCAN+rVV10", "program": "dft", "energy_above_hull_meV_per_atom": 0, "band_gap_eV": 0.96, "band_gap_with_spin_orbit_eV": 0.72, "magnetic_order": "antiferromagnetic", "kind_of_order_is_decided_in_this_method": false}, "notes_on_the_results": {"notes": ["HSE06 with spin–orbit coupling isn't set up here for magnets. The change that the coupling makes in r²SCAN+rVV10 would leave a gap of 2.20 eV, but what it does to this partly filled shell there needn't hold in HSE06.", "The remaining notes are on the crystal's structure and ground state.", "The ground state's moments on protactinium are the spins alone, without the orbital moments that spin–orbit coupling brings. The real moments on protactinium, and their order, may be quite different, or they may vanish.", "Its orders lie further apart than couplings of spins could put them, mostly by their fillings of the 5f orbitals, so the order is in doubt."]}, "run_times": {"this_property": ["HSE06 single point with band energies (12 atoms, 18 k-points, bands at 4 k-points, spin-polarised): 12 min on 16 vCPUs (Intel Xeon).", "HSE06 single point with band energies (12 atoms, 18 k-points, bands at 4 k-points, spin-polarised): 6.6 min on 32 vCPUs (AMD EPYC).", "PBEsol+U single point, 2 runs (12 atoms, 5 k-points, spin-polarised): 8 s to 1.9 min each on 4 vCPUs (AMD EPYC).", "PBEsol+U search for the lowest filling of the orbitals (12 atoms, 5 k-points, spin-polarised, light settings): 1.9 min on 4 vCPUs (AMD EPYC).", "Together these used 7.1 vCPU-hours."]}}